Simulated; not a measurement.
{"step": "cyclo[C(CCH3)CCHCHCH]* → cyclo[CCCHCHCH]* + CH3C*", "face": "CoSi₂(111)", "about": "Part of a network of reactions for the thermal atomic layer deposition of CoSi2 on itself. The slab was cut from the crystal at rev-vdW-DF2's lattice (a = 5.349 Å), and is 10.7 Å thick, with its lowest 50% of atoms held and Si outermost. In rev-vdW-DF2 it had the lowest surface energy of 18 endings of 9 low-index faces that aren't polar, each in its smallest cell, at chemical potentials midway between those of the film's equilibria with its two neighbouring solids. In rev-vdW-DF2's tests of this slab with Cl, CO and an adatom, a finer k-mesh than the energies' moved an energy of adsorption by up to 0.02 eV (1.6%), a wider cell (where the site was the same) by 0.01 eV (1.2%), and more held layers by 0.09 eV (7.5%), where the percentages are of those energies' mean size.", "method": "Plane-wave PAW DFT in our DFT code. rev-vdW-DF2 made the structures and vibrations, from starts that learned potentials proposed, and r²SCAN+rVV10, optB88-vdW and RPBE are single points on those structures. optB88-vdW is close kin to rev-vdW-DF2, so their agreement shows little, and RPBE has no dispersion, so it binds large fragments too weakly. A star marks what is adsorbed. Each fragment is alone in its cell on a clean face, where a film that grows is crowded and rough. Energies are electronic, with no zero-point energy unless they say so. The slab is Co36Si72, with its lowest 54 atoms held, in a cell of 1.12 nm² by 27.5 Å, with a dipole correction. Its k-mesh is 2×2 shifted for structures and 3×3 shifted for energies, which are extrapolated from a Gaussian smearing of 0.2 eV. Each energy had a search for lower electronic states. rev-vdW-DF2's also tested for a magnet, and the other methods have spin only where it found one. Wavenumbers are with the slab held still, so by the reduced mass the stretch of a bond to one of its atoms is too low, by up to about half where that atom is much the lighter. Reactants and products are each at their lowest found, and apart, from runs that aren't among those timed here. Atoms count as bonded within 1.22 times the sum of their covalent radii plus 0.1 Å, and hollows of different stacking aren't told apart.", "search": "The learned potential PET-MAD began 18 scans and 40 guesses with the bonds half made, and refined the lowest, which it also tried at 24 other places. Another learned potential climbed from 32 copies of the lowest tops. DFT tried 2 of the lowest paths, and a lower one may exist. Moves between sites and conformers are taken to be faster than the step. One calculator jumped between all these structures, which is the likely cause of any warning on its trajectory's energy.", "known_errors": ["Against 15 barriers of small molecules on Ru, Rh, Ir and NiAl, derived from measurements (three are those of functionals that match molecular beams, one of them RPBE), the mean absolute error was 0.41 eV (46% of the mean size) in rev-vdW-DF2, 0.50 (55%) in r²SCAN+rVV10, 0.35 (39%) in optB88-vdW and 0.16 (18%) in RPBE. On average rev-vdW-DF2 put the 7 from the gas 0.56 eV (77%) too low, the 5 splittings on the surface 0.29 eV (31%) too low and the 3 recombinations 0.28 eV (22%) too high. In rev-vdW-DF2, 29 differences between them of over 0.2 eV (0.87 on average) were 58% off, and 86% had the right sign. So rev-vdW-DF2 missed our pass mark (0.2 eV and 25%, with differences under 50% off and 85% right in sign). RPBE met it. Trends between faces are barely tested. No measured case had a halogen, a precursor or a large ligand, or was on Mo or a silicide.", "A random 162 steps were searched again on PET-MAD alone, about three times as hard and from another seed. In rev-vdW-DF2 its top was over 0.1 eV lower (about 14% of a typical barrier) in 24, and that much higher in 11. Only 10 of the lower ones were converged saddles that lead to the products, and those were at most 0.5 eV lower.", "As a test of the program alone, VASP made r²SCAN+rVV10 single points on the same structures for 1099 steps of smaller fragments without spin. Its barriers differed from our DFT code's by a mean 0.004 eV (0.6% of their mean size), and by at most 0.03."], "outcome": "The top is a saddle that was converged on DFT's forces, with a negative curvature along its mode. DFT relaxations from its two sides gave the structures before and after it. Those could stop at 0.05 eV/Å, so either may be a shelf and no true minimum.", "top_above_the_reactants_eV": {"rev-vdW-DF2": 1.31, "r²SCAN+rVV10": 1.35, "optB88-vdW": 1.25, "RPBE": 1.23, "range": "0.12 eV, 9% of their mean size (0.10 eV without RPBE)"}, "reaction_energy_eV": {"rev-vdW-DF2": 0.84, "r²SCAN+rVV10": 0.75, "optB88-vdW": 0.83, "RPBE": 0.74, "range": "0.10 eV, 13% of their mean size (0.09 eV without RPBE)", "signs": "agree"}, "rates": {"about": "By transition-state theory, at kT/h over the highest in free energy of the top and the two sides, with no tunnelling, diffusion or count of equivalent paths. Where two fragments meet, a constant is per site, and is to be multiplied by both coverages. The adsorbate's atoms vibrate harmonically on a rigid slab, with imaginary modes and those under 50 cm⁻¹ raised to that, which understates the entropy of what is loosely bound.", "°C": [200, 300, 400], "forward": {"rev-vdW-DF2_zero_point_change_to_the_top_eV": -0.08, "rev-vdW-DF2_prefactor_over_the_top_at_300_°C_per_s": "1.4e+13", "log10_rate_constant_per_s": {"rev-vdW-DF2": [-0.1, 2.3, 3.9], "r²SCAN+rVV10": [-0.5, 1.9, 3.7], "optB88-vdW": [0.5, 2.8, 4.4], "RPBE": [0.8, 3.0, 4.6], "range": [1.3, 1.1, 0.9], "range_without_RPBE": [1.0, 0.9, 0.7]}}, "backward": {"rev-vdW-DF2_zero_point_change_to_the_top_eV": -0.01, "rev-vdW-DF2_prefactor_over_the_top_at_300_°C_per_s": "3.8e+12", "log10_rate_constant_per_s": {"rev-vdW-DF2": [7.7, 8.6, 9.2], "r²SCAN+rVV10": [6.2, 7.4, 8.2], "optB88-vdW": [8.1, 8.9, 9.5], "RPBE": [7.5, 8.4, 9.0], "range": [1.9, 1.5, 1.3], "range_without_RPBE": [1.9, 1.5, 1.3]}}}, "in_rev-vdW-DF2": {"apart": {"cyclo[C(CCH3)CCHCHCH]*": "C to 1 Co and 1 Si (×2); C to 1 Si", "cyclo[CCCHCHCH]*": "C to 1 Si (×2); C to 1 Co and 1 Si", "CH3C*": "C to 1 Co and 1 Si"}, "along_the_path": {"before": {"eV_against_the_top_on_the_structures_mesh": -1.32, "parting_C5–C6_Å": 1.5, "bonded": "C to 1 Co and 1 Si (×2); C to 1 Si"}, "top": {"eV_against_the_top_on_the_structures_mesh": 0.0, "parting_C5–C6_Å": 2.37, "bonded": "C to 1 Co and 1 Si (×2); C to 1 Si"}, "after": {"eV_against_the_top_on_the_structures_mesh": -0.53, "parting_C5–C6_Å": 3.28, "bonded": "C to 1 Co and 1 Si (×2); C to 1 Si (×2)"}}, "at_the_top": {"bonds_to_the_slab_Å": {"C5–Co(s)": [1.88], "C5–Si(s)": [1.9], "C6–Si(s)": [1.9], "C7–Si(s)": [1.87], "C7–Co(s)": [2.13]}, "own_bonds_Å": {"C1–C5": 1.49, "C6–C7": 1.49, "C7–C8": 1.44, "C8–C10": 1.4, "C6–C12": 1.42, "C10–C12": 1.41}, "bader_charge_e": -2.25, "bader_charges_e": {"C1": 0.04, "C5": -0.86, "C6": -0.68, "C7": -0.8, "C8": -0.06, "C10": -0.03, "C12": -0.04}, "work_function_eV": {"clean": 5.15, "with_it": 4.59}, "d_band_centre_of_the_bonded_atoms_when_clean_eV": -1.26, "largest_move_of_a_slab_atom_Å": 0.24, "wavenumbers_cm-1": "245i 71 145 163 172 229 270 283 292 338 417 434 565 608 734 789 812 864 888 931 1007 1009 1051 1087 1111 1116 1185 1273 1334 1385 1388 1410 1420 2883 2951 2992 3098 3108 3123", "structure_Å": "C1 0.00 0.00 2.47; H2 0.90 0.60 2.66; H3 0.31 -1.06 2.47; H4 -0.71 0.15 3.29; C5 -0.60 0.27 1.13; C6 -1.13 2.53 1.59; C7 -2.50 3.04 1.29; C8 -2.83 3.93 2.37; H9 -3.79 4.43 2.49; C10 -1.77 3.94 3.29; H11 -1.75 4.52 4.21; C12 -0.74 3.11 2.82; H13 0.25 3.01 3.28; Co(s) 0.10 0.28 -0.61; Si(s) -1.93 -0.72 0.20; Si(s) 0.03 2.42 0.10; Co(s) -1.86 3.60 -0.65; Si(s) -3.77 2.39 0.08"}}, "run_times": ["a search for a fragment's poses with the learned potential PET-MAD (121 atoms): 1,405 s on 16 vCPUs (Intel Xeon).", "a search for a step's saddles with the learned potential PET-MAD (121 atoms): 2,301 s on 16 vCPUs (Intel Xeon).", "rev-vdW-DF2 search for a saddle and its ends in our DFT code, with the learned potential PET-MAD choosing the steps, 2 runs (121 atoms): 445 to 534 s each on 16 vCPUs (AMD EPYC).", "rev-vdW-DF2 relaxation of a slab in our DFT code (108 atoms): 32 s on 16 vCPUs (AMD EPYC).", "rev-vdW-DF2 single point on a slab in our DFT code, with a search for lower electronic states, 3 runs (108 to 121 atoms): 19 to 1,403 s each on 16 vCPUs (AMD EPYC, Intel Xeon).", "r²SCAN+rVV10 single point on a slab in our DFT code, with a search for lower electronic states, 2 runs (108 to 121 atoms): 115 to 447 s each on 16 vCPUs (AMD EPYC, Intel Xeon).", "optB88-vdW single point on a slab in our DFT code, with a search for lower electronic states, 2 runs (108 to 121 atoms): 45 to 56 s each on 16 vCPUs (AMD EPYC).", "RPBE single point on a slab in our DFT code, with a search for lower electronic states, 2 runs (108 to 121 atoms): 34 to 51 s each on 16 vCPUs (AMD EPYC).", "searches for saddles and their ends with a learned potential, and not DFT (121 atoms): 8 s on one shared H100.", "rev-vdW-DF2 force constants of an adsorbate by finite differences in our DFT code, 3 runs (121 atoms): 586 to 1,876 s each on 16 vCPUs (AMD EPYC, Intel Xeon)."]}